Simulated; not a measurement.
{"formula": "Sc2Ge3", "space_group": "Immm", "property": "phonon-limited electrical resistivity", "method": {"name": "An attempt at harmonic phonons and their coupling to the electrons by linear response in r²SCAN, without spin–orbit coupling", "program": "dft", "known_error": "In our tests, several metals that have been made had an imaginary phonon in PBEsol, and of the 48 that didn't, three had one in r²SCAN."}, "structure": {"cell": {"a": 3.837, "b": 6.293, "c": 7.821}, "sites": [["Sc", "4i", 0, 0, 0.273], ["Ge", "2b", 0, 0.5, 0.5], ["Ge", "4g", 0, 0.3018, 0]], "relaxed_in": "r²SCAN", "starting_structure": "a calculated one from the Alexandria database"}, "values": {"resistivity_300K_microohm_cm": null}, "ground_state": {"method": "r²SCAN", "program": "dft", "energy_above_hull_meV_per_atom": 54, "magnetic_order": "none"}, "notes_on_the_results": {"notes": ["No value is given. In r²SCAN it has an imaginary harmonic phonon, of 3.9i meV at q = (0.33, 0, 1) in the reciprocal axes of the cell that is given. The crystal may distort, or be held by its atoms' own motion, or the functional may be wrong. A mode this small can also come from too few k-points. In that phonon, Ge has 95% of the atoms' mean square displacement. That displacement is 71% along b and 29% along a. Of the mean square motion between Ge and its nearest neighbours (Ge and Sc), 6% is along the bonds and the rest across them."]}, "run_times": {"this_property": ["r²SCAN single point, 2 runs (5 atoms): 4 s (96 k-points) and 8 s (1,215 k-points) on 4 vCPUs.", "r²SCAN relaxation (5 atoms, 432 k-points, 4 steps): 13 s on 4 vCPUs (Intel Xeon Platinum 8488C).", "r²SCAN DFPT electron–phonon coupling with its ground state, Boltzmann resistivity and Eliashberg equations, stopped early after an imaginary phonon (5 atoms, 9×9×9 k-mesh, 3×3×3 q-mesh): 49 s on 60 vCPUs (AMD EPYC).", "Together these used 51 vCPU-minutes."]}}